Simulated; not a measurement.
{"formula": "CeUZn2Sb2O2", "space_group": "P4mm", "property": "Bader charges", "method": {"name": "r²SCAN, with Bader's analysis of the density", "program": "our DFT code", "known_error": "In our tests on over 100 crystals, our DFT code's and VASP's mean charges of an element differed by 0.01 e in the median, and by about 0.3 e at most, in perchlorates, where our DFT code's match a calculation with all the electrons."}, "notes": ["Sites are numbered by element in the order of the structure's list, and are given only where an element's atoms differ by 0.05 e or more.", "A Bader charge is not an oxidation state: in a salt it's usually smaller, and in an alloy it also counts how the atoms share the space.", "Our own script averages the atoms' charges, and gives any maximum of the density on a bond between two like atoms of a non-metal or metalloid to those atoms.", "Electrons between the atoms, as in an electride, count as an atom's unless the density has a maximum there.", "The values leave out spin–orbit coupling.", "The remaining notes are on the crystal's structure and ground state.", "r²SCAN leaves the 4f electron of trivalent Ce at the Fermi level, which can make an insulator a metal. A partly filled 4f shell has several states in r²SCAN, and a calculation can end in one that is up to 0.1 eV per atom above the lowest.", "A partly filled 5f shell has several states in r²SCAN, and a calculation can end in one that is up to 0.1 eV per atom above the lowest, with another gap and another ranking of the magnetic orders. In our tests, r²SCAN's volumes for metals with moments on uranium ran from 4% too small to 7% too large.", "DFT can miss strong correlation in the 5f bands of uranium, so the real states at the Fermi level may be quite different.", "r²SCAN can give a metal moments that are too large, or that the real one lacks, and can choose the wrong order."], "caution": "The crystal's structure or ground state is in some doubt; see the notes after the results.", "structure": {"cell": {"a": 4.15, "c": 9.578}, "sites": [["Ce", "1a", 0, 0, 0], ["U", "1b", 0.5, 0.5, 0.2446], ["Zn", "2c", 0.5, 0, 0.6232], ["Sb", "1a", 0, 0, 0.4418], ["Sb", "1b", 0.5, 0.5, 0.8066], ["O", "2c", 0.5, 0, 0.1275]], "relaxed_in": "r²SCAN", "starting_structure": "a calculated one from the Open Quantum Materials Database"}, "values": {"mean_charges_e": {"Ce": 1.93, "U": 2.06, "Zn": 0.34, "Sb": -0.97, "O": -1.35}, "charges_of_unlike_sites_e": {"Sb1": -0.94, "Sb2": -1.01}, "mean_basin_volumes_Å3": {"Ce": 19.7, "U": 21.1, "Zn": 15.7, "Sb": 33.4, "O": 13.0}}, "ground_state": {"method": "r²SCAN", "program": "our DFT code", "energy_above_hull_meV_per_atom": 50, "magnetic_order": "ferromagnetic", "kind_of_order_is_decided_in_this_method": false}, "notes_on_the_results": {"notes": ["The remaining notes are on the crystal's structure and ground state.", "The ground state's moments on uranium are the spins alone, without the orbital moments that spin–orbit coupling brings. The real moments on uranium, and their order, may be quite different, and in many such metals they vanish.", "The magnetic order is undecided, since an order that lay near or below parallel spins in rougher runs has no final run on this structure.", "A distortion to a lower symmetry strains the crystal by up to 0.5% and shifts atoms by up to 0.04 Å, which is averaged out in the structure that is given.", "The ground state's bands, in r²SCAN, touch or overlap only slightly, and that functional can close a real gap.", "Spin–orbit coupling takes the ground state's density of states at the Fermi level from 0.07 to 0.09 per eV per atom."]}, "run_times": {"this_property": ["Our DFT code, r²SCAN single point with Bader charges (16 atoms, 280 k-points, spin-polarised): 17 min on 16 vCPUs (AMD EPYC)."]}}